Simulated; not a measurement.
{"formula": "BaZn5", "space_group": "Cmcm", "property": "phonon-limited electrical resistivity", "method": {"name": "Harmonic phonons and their coupling to the electrons by linear response in r²SCAN, without spin–orbit coupling, and then the Boltzmann equation, whose result our own script scales to the converged plasma energy", "program": "dft", "known_error": "In our tests it gave 0.35 to 1.6 times the measured resistivities of 37 compounds, and typically 0.85 times."}, "notes": ["The mesh of phonons stands for a supercell 13 Å wide. The electrons' smearing of 0.4 eV, with which the phonons were calculated, can hide a weak charge-density wave. For the sums over the Fermi surface, the phonons and their coupling were interpolated onto a much denser mesh.", "The resistivity that is given without an axis is the inverse of the conductivity's mean over directions, the mean free path is a mean too, and the plasma energy a root mean square.", "In our tests on 20 superconductors, λ in r²SCAN was typically 1.5 times the value inferred from experiment."], "caution": "Some of these results are doubtful; see the notes after them.", "values": {"resistivity_300K_microohm_cm": 33, "resistivity_by_axis_300K_microohm_cm": {"a": 47, "b": 34, "c": 25}, "resistivity_rise_300K_percent_per_K": 0.35, "resistivity_77K_microohm_cm": 6.4, "resistivity_of_8nm_wire_along_best_of_three_axes_300K_microohm_cm": 40, "current_weighted_mean_free_path_300K_nm": 6.7, "drude_lifetime_300K_fs": 9.6, "electronic_thermal_conductivity_by_wiedemann_franz_300K_W_per_m_K": 22, "plasma_energy_eV": 3.9, "plasma_energy_by_axis_eV": {"a": 3.4, "b": 3.8, "c": 4.5}, "root_mean_square_fermi_speed_1e6_m_per_s": 0.57, "states_of_both_spins_at_fermi_level_per_eV_per_atom": 0.36, "electron_phonon_coupling_lambda": 0.45, "transport_electron_phonon_coupling": 0.44, "phonon_energy_below_which_half_of_the_transport_coupling_lies_meV": 12, "phonon_energy_below_which_half_of_the_resistivity_at_77K_lies_meV": 11}, "structure": {"cell": {"a": 10.789, "b": 8.289, "c": 5.27}, "sites": [["Ba", "4c", 0, 0.1646, 0.25], ["Zn", "4c", 0, 0.58, 0.25], ["Zn", "8e", 0.2978, 0, 0], ["Zn", "8g", 0.1942, 0.7716, 0.25]], "relaxed_in": "r²SCAN", "starting_structure": "a calculated one from the Materials Project"}, "ground_state": {"method": "r²SCAN", "program": "dft", "energy_above_hull_meV_per_atom": 0, "magnetic_order": "none"}, "notes_on_the_results": {"notes": ["In μΩ cm, the resistivity is 1207 times the transport coupling, λ_tr, over the square of the plasma energy in eV, times 0.98 for how fully 300 K excites the phonons, and times 0.99 for the rest: the current favours the states that scatter least, and the bands change within kT of the Fermi level. The rise with temperature and the value at 77 K are by Ziman's formula, which at 77 K lay 10 to 80% above the full Boltzmann equation in our tests.", "The wire is a square one along c, the best of three directions at right angles, whose walls scatter every electron diffusely. Wires in other directions may differ: in our two tests on cubic metals, they gave up to 7% more in NiAl, and about twice as much in ReO₃.", "The mean free path isn't scaled to the converged plasma energy, and its convergence with the mesh for the Fermi surface wasn't checked. With an eighth of the points on the mesh for the Fermi surface, the resistivity comes out within 1%, and changes by up to 2% along single directions, and the wire's differs by 2%. The full mesh's density of states is within 3% of the converged one. The phonons' own mesh wasn't refined. At q = (0.5, 0.5, 0) and q = (0.5, 0.5, 0.5) in the reciprocal axes of the cell that is given, where a distortion would double the primitive cell, the phonons are merely interpolated, so an instability there could be missed."]}, "run_times": {"this_property": ["r²SCAN single point, 2 runs (12 atoms): 8 s (48 k-points) and 22 s (360 k-points) on 4 vCPUs (AMD EPYC).", "r²SCAN relaxation (12 atoms, 180 k-points, 2 steps): 8 s on 16 vCPUs (AMD EPYC).", "r²SCAN DFPT electron–phonon coupling with its ground state, Boltzmann resistivity and Eliashberg equations (12 atoms, 64 k-points, 8-point q-mesh, 1,728-point fine k- and q-mesh): 2.3 h on 60 vCPUs (Intel Xeon).", "Together these used 139 vCPU-hours."]}}